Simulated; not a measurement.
{"series": "Permittivity and gap: perovskite CaTiO₃ with 1 Zn for Ti and 2 M for Ti in 8 formula units, in the lowest arrangement found, stress-free", "what_changes": "M", "about": "These values are gathered from the members' own records, and the series may have further members that aren't given here. A pair of members is compared in the methods that have both. The methods disagree on it if two put it in opposite orders, each by more than any stated margin, and it's otherwise too close to tell if one is within that margin. Signs are counted likewise. A percentage is null where the mean size is within the margin. Agreement between methods doesn't show that they're right.", "quantities": [{"quantity": "1000 over the mean static permittivity", "methods_and_checks": ["DFT in VASP at 0 K, in small ordered cells, from structures that the learned potential PET-MAD proposed. Each functional has its own relaxations. A ferroelectric cell's permittivity is that of one frozen domain. So a dopant or strain that makes it more polar can lower it here, and yet raise it at room temperature, by bringing the Curie point nearer. No such permittivity has a check against measurements. Of the checks against measurements that bear on such cells, r²SCAN+rVV10 passed 2 and missed 3, as the members' records say. It missed the check of changes with doping and alloying. A doped cell is one arrangement in one shape of cell, either of which can decide the sign of a change. Undoped CaTiO₃'s permittivity in r²SCAN+rVV10 is about 290 to 590 along its axes, against a measured 170 at room temperature (quoted by Železný and others)."], "members": [{"member": "Nb", "note": "As the cell repeats, its added Zn and Nb atoms form endless sheets of sites under 4 Å apart. By formal charges, its ions' shifts give a polarisation in µC/cm² of 4.9 in r²SCAN+rVV10, 5.3 in PBEsol and 3.7 in the LDA. Its own record lists a doubt.", "r²SCAN+rVV10": 5.8, "PBEsol": 5.8, "LDA": 7.3}, {"member": "Ta", "note": "As the cell repeats, its added Zn and Ta atoms form endless sheets of sites under 4 Å apart. By formal charges, its ions' shifts give a polarisation in µC/cm² of 4.6 in r²SCAN+rVV10, 5 in PBEsol and 3.7 in the LDA. Its own record lists a doubt.", "PBEsol": 7.9}]}, {"quantity": "the permittivity between fields of ±1 MV/cm along the most polarisable axis", "methods_and_checks": ["DFT in VASP at 0 K, in small ordered cells, from structures that the learned potential PET-MAD proposed. Each functional has its own relaxations. Of the checks against measurements that bear on such cells, r²SCAN+rVV10 passed none and missed 1, as the members' records say. A doped cell is one arrangement in one shape of cell, either of which can decide the sign of a change."], "members": [{"member": "Nb", "note": "As the cell repeats, its added Zn and Nb atoms form endless sheets of sites under 4 Å apart. Its own record lists a doubt.", "r²SCAN+rVV10": 149.0, "PBEsol": 157.0, "LDA": 114.0}, {"member": "Ta", "note": "As the cell repeats, its added Zn and Ta atoms form endless sheets of sites under 4 Å apart. Its own record lists a doubt.", "PBEsol": 137.0}]}, {"quantity": "the gap, in eV", "methods_and_checks": ["DFT in VASP at 0 K, in small ordered cells, from structures that the learned potential PET-MAD proposed. Each functional has its own relaxations, but for the hybrids and any G₀W₀, which are on the r²SCAN+rVV10 structures. Of the checks against measurements that bear on such cells, HSE06 passed 1 and missed none, as the members' records say. A doped cell is one arrangement in one shape of cell, either of which can decide the sign of a change."], "members": [{"member": "Nb", "note": "As the cell repeats, its added Zn and Nb atoms form endless sheets of sites under 4 Å apart. Its own record lists a doubt.", "r²SCAN+rVV10": 2.0, "PBEsol": 1.69, "LDA": 1.53, "HSE06": 3.26, "dielectric-dependent hybrid": 3.29}, {"member": "Ta", "note": "As the cell repeats, its added Zn and Ta atoms form endless sheets of sites under 4 Å apart. Its own record lists a doubt.", "r²SCAN+rVV10": 2.03, "PBEsol": 1.72, "LDA": 1.57, "HSE06": 3.33, "dielectric-dependent hybrid": 3.4}], "agreement": {"margin": 0.02, "all methods": {"on_each_member's_sign": {"agree": 2, "disagree": 0}, "on_each_pair's_order": {"agree": 1, "disagree": 0}}, "PBEsol against r²SCAN+rVV10": {"on_each_member's_sign": {"agree": 2, "disagree": 0}, "on_each_pair's_order": {"agree": 1, "disagree": 0}, "mean_difference": -0.31, "mean_absolute_difference_as_percent_of_the_mean_size": 15.4, "mean_absolute_difference_in_changes_between_members_as_percent_of_their_mean_size": 0.0}, "LDA against r²SCAN+rVV10": {"on_each_member's_sign": {"agree": 2, "disagree": 0}, "on_each_pair's_order": {"agree": 1, "disagree": 0}, "mean_difference": -0.465, "mean_absolute_difference_as_percent_of_the_mean_size": 23.1, "mean_absolute_difference_in_changes_between_members_as_percent_of_their_mean_size": 33.3}, "HSE06 against r²SCAN+rVV10": {"on_each_member's_sign": {"agree": 2, "disagree": 0}, "on_each_pair's_order": {"agree": 1, "disagree": 0}, "mean_difference": 1.28, "mean_absolute_difference_as_percent_of_the_mean_size": 63.5, "mean_absolute_difference_in_changes_between_members_as_percent_of_their_mean_size": 133.3}, "dielectric-dependent hybrid against r²SCAN+rVV10": {"on_each_member's_sign": {"agree": 2, "disagree": 0}, "on_each_pair's_order": {"agree": 1, "disagree": 0}, "mean_difference": 1.33, "mean_absolute_difference_as_percent_of_the_mean_size": 66.0, "mean_absolute_difference_in_changes_between_members_as_percent_of_their_mean_size": 266.7}}}]}